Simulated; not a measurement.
{"series": "Guests making the same hops into vacancies of amorphous Ta₄₀W₃₅Si₂₅, in which only the guest changes", "guest": "Rh", "host": "amorphous Ta₄₀W₃₅Si₂₅", "what": "One Rh atom on a site of Ta or W, hopping into a vacancy of that site's element beside it. A real glass needn't diffuse by vacancies, which can close up, above all when it's warm.", "method": "Plane-wave PAW DFT in our DFT code, in neutral cells at the host's own lattice, with a Gaussian smearing of 0.1 eV and no vibrational terms. r²SCAN relaxed the atoms to about 0.025 eV/Å, and ran climbing-image elastic bands to 0.06, at the one k-point (¼, ¼, ¼) and without the program's default test that a top has only one unstable direction. Its energies are single points with a search for lower electronic states, on a shifted 2×2×2 mesh, with a smooth cutoff centred on 510 eV, and are extrapolated to no smearing. PBEsol and RPBE have the same structures, scaled to the host's volume in that functional, with no relaxation or search of their own, so a very low barrier can come out negative. They start from r²SCAN's state, or for a foreign guest from V to Ni afresh, with a moment on it.", "search": "The learned potential PET-MAD-S 1.6 tried 24 random vacancies, each with up to three of its nearest like atoms. 22 stayed open at both ends of a hop with a barrier, and each took its easiest such hop. r²SCAN ran 12 of them for the host's own atom, and these are among those that it confirmed. So they aren't a fair sample of all its sites, and probably favour that atom over a guest. A guest starts from that atom's band. The potential also relaxed three bowed paths for it, and r²SCAN ran the lowest that went another way, if that was about as low. Other neighbours' hops, and the vacancy's way back round the guest, weren't tried.", "definitions": "The substitution energy is that of exchanging a host atom for the guest, with both elements as reservoirs. It and the binding count from any lower state to which the host relaxed once its atom was put back (host_settled_by_eV). A vacancy's formation energy is against its own element too. The binding is positive where the guest makes the vacancy cheaper to form. The barrier is the path's top over its start. The activation over the host's own atom is the guest's barrier, less that atom's on the same hop and less the binding. An element's reference is its crystal, relaxed in each functional: face-centred cubic Rh; body-centred cubic Ta; body-centred cubic W. A rate is (kT/h) exp(−barrier/kT), with that prefactor assumed, for a guest that is already at the start. It ignores the hop back, and so is no rate of diffusion. Neighbours lie within 0.45 Å of the sum of the two covalent radii. Charges and volumes are Bader's, and are null where the program warned of unstable basins at or beside the guest, and for Be, whose charges proved erratic. Moments are Hirshfeld's, and in a host that is otherwise no magnet a small one on the cell alone may be an artefact. atoms_near lists those within 3.6 Å of the guest, by their x, y and z from it in Å. band is at the one k-point, and gives each image's distance of the guest from its start in Å, and its energy in eV. Of the other bands, an unfinished one was usually stopped as too high, so its top is no saddle, and one to no well ends under 0.05 eV below its top. band's_warnings are the program's own codes. estimated_change_at_a_relaxed_volume_eV comes from the pressures and the bulk modulus, and isn't included in any value.", "lab_check": "This sort of host hasn't been checked. In metallic glasses, changes between guests in the main method's mean activation over the host's own atom missed those in measured activation energies of diffusion by 105% of their size.", "known_errors": "Sites differ, and one guest's barriers in one host scatter by a median 60% of their mean. A missed path leaves a barrier too high. Twice as many bowed paths from another seed moved 48 barriers by a mean of 0.000 eV (0.0% of their mean size). Going from the one k-point to the mesh moved 1309 barriers of voids and vacancies by a mean of 0.05 eV (5% of their mean size), and a 3×3×3 mesh then moved 16 voids' barriers by a mean of 0.02 eV (1% of their mean size). VASP's r²SCAN, on the same structures, differed from 23 barriers by a mean of 0.005 eV (0.5% of their mean size). The test of a top's order left 13 voids' barriers unchanged, 12 of them in metallic glasses. Three more, in trial cells of nitrides, gave no comparison, as the repeat found a lower start. No larger cell was tried.", "the_host": {"cells": "3 periodic cells with no surface, chosen from four or five for a low energy and no strong Bragg peak, though so small a cell can be partly ordered or demixed. Learned potentials quenched them from the melt (NEP89, under 1 GPa, at about 4 and 60 K/ps). The learned PET-MAD-S 1.6 annealed each briefly and kept whichever of 570 or more local disturbances, swaps of unlike atoms among them, lowered it, and r²SCAN relaxed it to about zero stress. Such a glass can still settle further, and a deposited film can be more porous, less pure or crystalline.", "atoms_in_a_cell": {"Si": 25, "Ta": 40, "W": 35}, "in_r²SCAN_without_spin": {"density_g_cm3": 14.7, "one_cell's_rough_bulk_modulus_GPa": 240, "states_at_the_Fermi_level_per_eV_and_atom": 0.52, "mean_Bader_charges_e": {"Si": -0.92, "Ta": 0.78, "W": -0.23}}}, "over_the_hops": {"on_Ta_sites": {"substitution_energy_eV": {"count": 2, "mean": {"r²SCAN": -0.22, "PBEsol": -0.28, "RPBE": -0.3}, "r²SCAN's_range": [-0.71, 0.27], "r²SCAN's_standard_error": 0.49, "methods'_agreement_beyond_0.05_eV": {"on_each_member's_sign": {"agree": 2, "disagree": 0}, "on_each_pair's_order": {"agree": 1, "disagree": 0}}}, "binding_to_the_vacancy_eV": {"count": 2, "mean": {"r²SCAN": -0.04, "PBEsol": 0.0, "RPBE": 0.01}, "r²SCAN's_range": [-0.12, 0.04], "r²SCAN's_standard_error": 0.08, "methods'_agreement_beyond_0.05_eV": {"on_each_member's_sign": {"agree": 1, "disagree": 0, "too_close_to_tell": 1}, "on_each_pair's_order": {"agree": 1, "disagree": 0}}}, "barrier_eV": {"count": 2, "mean": {"r²SCAN": 0.84, "PBEsol": 0.87, "RPBE": 0.8}, "r²SCAN's_range": [0.66, 1.03], "r²SCAN's_standard_error": 0.19, "methods'_agreement_beyond_0.05_eV": {"on_each_member's_sign": {"agree": 2, "disagree": 0}, "on_each_pair's_order": {"agree": 1, "disagree": 0}}}, "activation_over_the_host's_own_atom_eV": {"count": 2, "mean": {"r²SCAN": -0.06, "PBEsol": 0.0, "RPBE": -0.04}, "r²SCAN's_range": [-0.8, 0.68], "r²SCAN's_standard_error": 0.74, "methods'_agreement_beyond_0.05_eV": {"on_each_member's_sign": {"agree": 2, "disagree": 0}, "on_each_pair's_order": {"agree": 1, "disagree": 0}}}}, "on_W_sites": {"substitution_energy_eV": {"count": 2, "mean": {"r²SCAN": -1.16, "PBEsol": -1.12, "RPBE": -1.11}, "r²SCAN's_range": [-1.22, -1.11], "r²SCAN's_standard_error": 0.05, "methods'_agreement_beyond_0.05_eV": {"on_each_member's_sign": {"agree": 2, "disagree": 0}, "on_each_pair's_order": {"agree": 1, "disagree": 0}}}, "binding_to_the_vacancy_eV": {"count": 2, "mean": {"r²SCAN": 0.23, "PBEsol": 0.21, "RPBE": 0.19}, "r²SCAN's_range": [0.2, 0.27], "r²SCAN's_standard_error": 0.04, "methods'_agreement_beyond_0.05_eV": {"on_each_member's_sign": {"agree": 2, "disagree": 0}, "on_each_pair's_order": {"agree": 1, "disagree": 0}}}, "barrier_eV": {"count": 2, "mean": {"r²SCAN": 1.22, "PBEsol": 1.2, "RPBE": 1.1}, "r²SCAN's_range": [0.1, 2.33], "r²SCAN's_standard_error": 1.12, "methods'_agreement_beyond_0.05_eV": {"on_each_member's_sign": {"agree": 2, "disagree": 0}, "on_each_pair's_order": {"agree": 1, "disagree": 0}}}, "activation_over_the_host's_own_atom_eV": {"count": 2, "mean": {"r²SCAN": -0.57, "PBEsol": -0.5, "RPBE": -0.52}, "r²SCAN's_range": [-0.71, -0.43], "r²SCAN's_standard_error": 0.14, "methods'_agreement_beyond_0.05_eV": {"on_each_member's_sign": {"agree": 2, "disagree": 0}, "on_each_pair's_order": {"agree": 1, "disagree": 0}}}}}, "hops": [{"hop": 1, "cell": 1, "between_sites_of": "Ta", "barrier_eV": {"r²SCAN": 1.03, "PBEsol": 1.01, "RPBE": 0.96}, "end_over_start_eV": {"r²SCAN": -0.1, "PBEsol": -0.08, "RPBE": -0.09}, "substitution_energy_eV": {"r²SCAN": -0.71, "PBEsol": -0.73, "RPBE": -0.73}, "binding_to_the_vacancy_eV": {"r²SCAN": -0.12, "PBEsol": -0.12, "RPBE": -0.08}, "activation_over_the_host's_own_atom_eV": {"r²SCAN": 0.68, "PBEsol": 0.72, "RPBE": 0.63}, "barrier_of_the_host's_own_atom_eV": {"r²SCAN": 0.47, "PBEsol": 0.41, "RPBE": 0.42}, "vacancy's_formation_energy_with_no_guest_eV": {"r²SCAN": 3.08, "PBEsol": 3.1, "RPBE": 2.87}, "log10_of_the_hop's_rate_per_s": {"100 °C": {"r²SCAN": -1.0, "PBEsol": -0.8, "RPBE": -0.1, "spread": 0.9}, "400 °C": {"r²SCAN": 5.4, "PBEsol": 5.6, "RPBE": 5.9, "spread": 0.5}}, "in_r²SCAN": {"with_no_vacancy": {"distance_from_the_site_Å": 0.2, "neighbours": {"Si": {"count": 3, "shortest_Å": 2.35, "mean_Å": 2.57}, "Ta": {"count": 5, "shortest_Å": 2.78, "mean_Å": 2.91}, "W": {"count": 4, "shortest_Å": 2.78, "mean_Å": 2.98}}, "charge_e": -1.02, "volume_Å³": 17.7, "moment_μB": 0.0}, "at_the_start": {"neighbours": {"Si": {"count": 4, "shortest_Å": 2.37, "mean_Å": 2.61}, "Ta": {"count": 4, "shortest_Å": 2.89, "mean_Å": 2.95}, "W": {"count": 4, "shortest_Å": 2.86, "mean_Å": 3.01}}, "charge_e": -0.83, "volume_Å³": 18.2, "moment_μB": 0.0, "atoms_near": "Si -1.79 0.74 1.37; Si 2.48 0.12 -0.59; Si -1.05 0.08 -2.43; Si 0.28 -1.80 2.19; W 1.62 2.36 0.08; Ta 1.62 -2.39 -0.05; W 1.11 1.30 -2.35; Ta -1.85 -2.17 0.57; W -2.83 -0.10 -0.82; Ta -1.17 2.61 -0.84; Ta 2.30 -0.04 1.96; W -0.07 0.57 3.29"}, "at_the_top": {"neighbours": {"Si": {"count": 3, "shortest_Å": 2.41, "mean_Å": 2.55}, "Ta": {"count": 3, "shortest_Å": 2.69, "mean_Å": 3.02}, "W": {"count": 2, "shortest_Å": 2.73, "mean_Å": 2.79}}, "charge_e": -0.68, "volume_Å³": 19.5, "moment_μB": 0.0, "atoms_near": "Si -1.22 1.21 -1.68; Si 2.38 0.84 0.51; Si -0.28 -2.66 -0.18; Ta 1.69 -1.68 1.26; W 1.13 2.10 -1.33; W -2.76 0.68 0.20; Ta -1.82 -1.41 1.67; Si -1.64 1.48 2.36; Ta -1.09 3.33 0.17; Si 0.27 -0.96 3.38; Ta -2.69 -2.11 -1.10"}, "moving_most_across_the_top": "the guest", "at_the_end": {"neighbours": {"Si": {"count": 2, "shortest_Å": 2.4, "mean_Å": 2.44}, "Ta": {"count": 4, "shortest_Å": 2.89, "mean_Å": 3.12}, "W": {"count": 6, "shortest_Å": 2.71, "mean_Å": 3.06}}, "charge_e": -0.77, "volume_Å³": 19.5, "moment_μB": 0.0}, "jump_Å": 2.7, "neighbours_left_behind": 7, "other_atoms_that_moved_over_1_Å": [], "band": [[0.0, 0.0], [0.3, 0.14], [0.8, 0.59], [1.3, 0.99], [1.9, 0.52], [2.5, 0.11], [2.7, -0.05]], "moved_with_spin": false, "rise_in_the_cell's_pressure_from_start_to_top_GPa": -0.01, "estimated_change_at_a_relaxed_volume_eV": {"barrier": 0.0}}}, {"hop": 2, "cell": 1, "between_sites_of": "W", "barrier_eV": {"r²SCAN": 0.1, "PBEsol": 0.07, "RPBE": 0.05}, "end_over_start_eV": {"r²SCAN": -1.08, "PBEsol": -1.19, "RPBE": -1.06}, "substitution_energy_eV": {"r²SCAN": -1.22, "PBEsol": -1.17, "RPBE": -1.17}, "binding_to_the_vacancy_eV": {"r²SCAN": 0.2, "PBEsol": 0.15, "RPBE": 0.16}, "activation_over_the_host's_own_atom_eV": {"r²SCAN": -0.43, "PBEsol": -0.32, "RPBE": -0.37}, "barrier_of_the_host's_own_atom_eV": {"r²SCAN": 0.33, "PBEsol": 0.24, "RPBE": 0.26}, "vacancy's_formation_energy_with_no_guest_eV": {"r²SCAN": 2.27, "PBEsol": 2.39, "RPBE": 2.11}, "log10_of_the_hop's_rate_per_s": {"100 °C": {"r²SCAN": 11.5, "PBEsol": 11.9, "RPBE": 12.2, "spread": 0.7}, "400 °C": {"r²SCAN": 12.4, "PBEsol": 12.6, "RPBE": 12.8, "spread": 0.4}}, "in_r²SCAN": {"with_no_vacancy": {"distance_from_the_site_Å": 0.3, "neighbours": {"Si": {"count": 3, "shortest_Å": 2.27, "mean_Å": 2.45}, "Ta": {"count": 5, "shortest_Å": 2.56, "mean_Å": 2.93}, "W": {"count": 4, "shortest_Å": 2.84, "mean_Å": 3.05}}, "charge_e": -1.26, "volume_Å³": 18.0, "moment_μB": 0.0}, "at_the_start": {"neighbours": {"Si": {"count": 3, "shortest_Å": 2.27, "mean_Å": 2.44}, "Ta": {"count": 5, "shortest_Å": 2.52, "mean_Å": 2.94}, "W": {"count": 3, "shortest_Å": 2.87, "mean_Å": 3.11}}, "charge_e": -1.23, "volume_Å³": 19.6, "moment_μB": 0.0, "atoms_near": "Si -0.48 0.08 -2.22; Ta 1.61 0.03 1.93; Si 1.70 1.85 -0.21; Si -2.21 1.20 0.17; Ta -1.62 -0.82 1.91; W -0.49 2.62 -1.06; Ta -0.99 -2.70 -0.65; Ta -0.71 2.16 2.06; W 0.57 -2.48 1.94; W -3.08 -0.97 -0.49; Ta 2.05 0.83 -2.75"}, "at_the_top": {"neighbours": {"Si": {"count": 2, "shortest_Å": 2.27, "mean_Å": 2.41}, "Ta": {"count": 6, "shortest_Å": 2.51, "mean_Å": 3.01}, "W": {"count": 3, "shortest_Å": 3.06, "mean_Å": 3.22}}, "charge_e": -1.14, "volume_Å³": 20.4, "moment_μB": 0.0, "atoms_near": "Si -0.98 0.49 -1.99; Ta 1.22 0.38 2.16; Si 1.30 2.20 0.00; Ta -1.35 -2.35 -0.43; Ta -1.97 -0.35 2.04; W 0.18 -2.14 2.18; Si -2.68 1.58 0.39; W -0.90 2.90 -0.82; Ta 1.60 1.19 -2.50; Ta 0.40 -1.87 -2.69; W 3.38 0.58 0.46; Ta -1.08 2.48 2.19; W -3.44 -0.61 -0.32"}, "moving_most_across_the_top": "the guest", "at_the_end": {"neighbours": {"Si": {"count": 1, "shortest_Å": 2.55, "mean_Å": 2.55}, "Ta": {"count": 6, "shortest_Å": 2.62, "mean_Å": 2.96}, "W": {"count": 4, "shortest_Å": 2.77, "mean_Å": 2.92}}, "charge_e": -1.03, "volume_Å³": 19.3, "moment_μB": 0.0}, "jump_Å": 2.93, "neighbours_left_behind": 8, "other_atoms_that_moved_over_1_Å": [], "band": [[0.0, 0.0], [0.6, 0.13], [1.2, -0.36], [1.6, -0.88], [1.9, -1.07], [2.1, -1.14], [2.5, -1.12], [2.9, -1.17]], "moved_with_spin": false, "rise_in_the_cell's_pressure_from_start_to_top_GPa": -0.32, "estimated_change_at_a_relaxed_volume_eV": {"barrier": -0.01}}}, {"hop": 3, "cell": 2, "between_sites_of": "W", "barrier_eV": {"r²SCAN": 2.33, "PBEsol": 2.34, "RPBE": 2.15}, "end_over_start_eV": {"r²SCAN": 0.35, "PBEsol": 0.45, "RPBE": 0.36}, "substitution_energy_eV": {"r²SCAN": -1.11, "PBEsol": -1.06, "RPBE": -1.06}, "binding_to_the_vacancy_eV": {"r²SCAN": 0.27, "PBEsol": 0.27, "RPBE": 0.23}, "activation_over_the_host's_own_atom_eV": {"r²SCAN": -0.71, "PBEsol": -0.67, "RPBE": -0.67}, "barrier_of_the_host's_own_atom_eV": {"r²SCAN": 2.77, "PBEsol": 2.74, "RPBE": 2.59}, "vacancy's_formation_energy_with_no_guest_eV": {"r²SCAN": 1.08, "PBEsol": 1.14, "RPBE": 1.03}, "log10_of_the_hop's_rate_per_s": {"100 °C": {"r²SCAN": -18.6, "PBEsol": -18.7, "RPBE": -16.1, "spread": 2.6}, "400 °C": {"r²SCAN": -4.3, "PBEsol": -4.3, "RPBE": -2.9, "spread": 1.4}}, "in_r²SCAN": {"with_no_vacancy": {"distance_from_the_site_Å": 0.2, "neighbours": {"Si": {"count": 2, "shortest_Å": 2.5, "mean_Å": 2.68}, "Ta": {"count": 6, "shortest_Å": 2.63, "mean_Å": 2.89}, "W": {"count": 4, "shortest_Å": 2.67, "mean_Å": 2.85}}, "charge_e": -1.12, "volume_Å³": 18.0, "moment_μB": 0.0}, "at_the_start": {"neighbours": {"Si": {"count": 2, "shortest_Å": 2.38, "mean_Å": 2.57}, "Ta": {"count": 6, "shortest_Å": 2.65, "mean_Å": 2.86}, "W": {"count": 3, "shortest_Å": 2.63, "mean_Å": 2.79}}, "charge_e": -1.31, "volume_Å³": 18.4, "moment_μB": 0.0, "atoms_near": "Si -0.63 -2.29 -0.18; W 1.81 0.73 1.75; Ta -1.60 0.20 -2.10; Si 2.65 0.50 -0.64; Ta -2.45 -0.81 1.08; W -1.89 2.03 0.32; Ta 2.01 -1.99 0.40; Ta 0.51 2.52 -1.25; Ta 1.27 -0.10 -2.64; W -0.67 1.05 2.66; Ta -0.01 -1.82 2.45; Si 0.43 2.98 1.27"}, "at_the_top": {"neighbours": {"Si": {"count": 2, "shortest_Å": 2.37, "mean_Å": 2.54}, "Ta": {"count": 6, "shortest_Å": 2.47, "mean_Å": 2.96}, "W": {"count": 1, "shortest_Å": 2.83, "mean_Å": 2.83}}, "charge_e": -1.1, "volume_Å³": 20.1, "moment_μB": 0.0, "atoms_near": "Si -1.07 -1.41 1.57; Ta 0.98 1.43 -1.76; Ta -2.14 1.35 -0.64; Ta 1.66 -0.96 1.85; Si 2.19 1.48 0.57; W 1.80 -1.41 -1.68; Ta -0.05 -3.08 -0.31; Ta -0.82 0.19 -3.28; Ta -3.24 -1.41 -0.01"}, "moving_most_across_the_top": "the guest", "at_the_end": {"neighbours": {"Si": {"count": 2, "shortest_Å": 2.35, "mean_Å": 2.35}, "Ta": {"count": 6, "shortest_Å": 2.66, "mean_Å": 2.88}, "W": {"count": 2, "shortest_Å": 2.63, "mean_Å": 2.84}}, "charge_e": -1.45, "volume_Å³": 19.1, "moment_μB": 0.0}, "jump_Å": 3.11, "neighbours_left_behind": 7, "other_atoms_that_moved_over_1_Å": [], "band": [[0.0, 0.0], [0.3, 0.39], [0.7, 1.25], [1.2, 2.11], [1.7, 2.39], [2.1, 2.15], [2.5, 1.51], [2.9, 0.73], [3.1, 0.48], [3.1, 0.37]], "moved_with_spin": false, "rise_in_the_cell's_pressure_from_start_to_top_GPa": 0.6, "estimated_change_at_a_relaxed_volume_eV": {"barrier": 0.05}}}, {"hop": 4, "cell": 3, "between_sites_of": "Ta", "barrier_eV": {"r²SCAN": 0.66, "PBEsol": 0.72, "RPBE": 0.63}, "end_over_start_eV": {"r²SCAN": -0.51, "PBEsol": -0.32, "RPBE": -0.38}, "substitution_energy_eV": {"r²SCAN": 0.27, "PBEsol": 0.17, "RPBE": 0.13}, "binding_to_the_vacancy_eV": {"r²SCAN": 0.04, "PBEsol": 0.11, "RPBE": 0.09}, "activation_over_the_host's_own_atom_eV": {"r²SCAN": -0.8, "PBEsol": -0.73, "RPBE": -0.71}, "barrier_of_the_host's_own_atom_eV": {"r²SCAN": 1.41, "PBEsol": 1.34, "RPBE": 1.25}, "vacancy's_formation_energy_with_no_guest_eV": {"r²SCAN": 2.66, "PBEsol": 2.61, "RPBE": 2.42}, "log10_of_the_hop's_rate_per_s": {"100 °C": {"r²SCAN": 4.0, "PBEsol": 3.2, "RPBE": 4.3, "spread": 1.1}, "400 °C": {"r²SCAN": 8.2, "PBEsol": 7.8, "RPBE": 8.4, "spread": 0.6}}, "in_r²SCAN": {"with_no_vacancy": {"distance_from_the_site_Å": 0.1, "neighbours": {"Si": {"count": 4, "shortest_Å": 2.49, "mean_Å": 2.58}, "Ta": {"count": 5, "shortest_Å": 2.71, "mean_Å": 3.09}, "W": {"count": 5, "shortest_Å": 2.82, "mean_Å": 3.0}}, "charge_e": -0.74, "volume_Å³": 16.6, "moment_μB": 0.0}, "at_the_start": {"neighbours": {"Si": {"count": 4, "shortest_Å": 2.42, "mean_Å": 2.48}, "Ta": {"count": 4, "shortest_Å": 2.8, "mean_Å": 3.2}, "W": {"count": 5, "shortest_Å": 2.85, "mean_Å": 3.04}}, "charge_e": -0.82, "volume_Å³": 17.6, "moment_μB": 0.0, "atoms_near": "Si 2.15 0.48 1.02; Si 1.02 -2.18 -0.44; Si -0.13 1.79 1.75; Si -2.38 -0.73 -0.43; Ta -1.45 0.92 -2.22; W -1.80 -0.10 2.20; W 0.84 -1.81 2.16; W 0.95 -0.80 -2.68; W -2.45 1.86 0.31; Ta -1.15 -2.24 -2.07; Si -0.71 3.10 -0.98; Ta 1.24 2.05 -2.34; W 1.61 2.92 0.30; Ta -1.77 -2.62 1.27"}, "at_the_top": {"neighbours": {"Si": {"count": 3, "shortest_Å": 2.34, "mean_Å": 2.53}, "Ta": {"count": 2, "shortest_Å": 2.84, "mean_Å": 2.93}, "W": {"count": 5, "shortest_Å": 2.62, "mean_Å": 3.05}}, "charge_e": -0.77, "volume_Å³": 18.9, "moment_μB": 0.0, "atoms_near": "Si 0.93 0.53 2.09; Si -0.15 -2.42 0.00; W -0.20 -1.10 -2.37; Si -1.31 1.58 1.94; Ta 0.16 2.00 -2.01; W 0.56 2.74 0.76; Ta -2.41 0.61 -1.71; W 2.77 1.50 -0.34; W -0.14 -1.94 2.59; W 2.27 -0.11 -2.40; Si -1.77 2.84 -0.51; Si -3.41 -0.96 0.07"}, "moving_most_across_the_top": "the guest", "at_the_end": {"neighbours": {"Si": {"count": 3, "shortest_Å": 2.4, "mean_Å": 2.49}, "W": {"count": 9, "shortest_Å": 2.71, "mean_Å": 3.0}}, "charge_e": -0.73, "volume_Å³": 17.9, "moment_μB": 0.0}, "jump_Å": 2.63, "neighbours_left_behind": 8, "other_atoms_that_moved_over_1_Å": [], "band": [[0.0, 0.0], [0.0, 0.1], [0.3, 0.29], [1.2, 0.71], [1.8, 0.49], [2.4, -0.27], [2.6, -0.42]], "moved_with_spin": false, "rise_in_the_cell's_pressure_from_start_to_top_GPa": -0.04, "estimated_change_at_a_relaxed_volume_eV": {"barrier": 0.0}}}], "run_times": ["r²SCAN relaxations and elastic bands in our DFT code, for a hop into a vacancy, 2 runs (99 atoms): 34 to 38 s each on one H100.", "searches for lower electronic states, and single points in r²SCAN, PBEsol and RPBE, in our DFT code, 10 runs (99 to 100 atoms): 38 to 138 s each on one H200.", "a search for paths on the learned potential PET-MAD-S 1.6, 4 runs (99 atoms): 488 to 785 s each on 4 vCPUs (AMD EPYC, Intel Xeon).", "r²SCAN relaxations and elastic bands in our DFT code, for a hop into a vacancy, 4 runs (99 atoms): 634 to 970 s each on 16 vCPUs (AMD EPYC).", "r²SCAN relaxations in our DFT code, of a guest on the host's site, 4 runs (100 atoms): 188 to 278 s each on 8 vCPUs (AMD EPYC).", "searches for lower electronic states, and single points in r²SCAN, PBEsol and RPBE, in our DFT code, 4 runs (100 atoms): 1,288 to 1,758 s each on 16 vCPUs (AMD EPYC).", "r²SCAN relaxations and elastic bands in our DFT code, for a hop into a vacancy, 2 runs (99 atoms): 36 to 38 s each on one H200.", "r²SCAN relaxation of an element's crystal in our DFT code, 3 runs (1 atoms): 9 to 11 s each on 8 vCPUs (AMD EPYC).", "PBEsol relaxation of an element's crystal in our DFT code, 3 runs (1 atoms): 7 to 8 s each on 8 vCPUs (AMD EPYC).", "RPBE relaxation of an element's crystal in our DFT code, 3 runs (1 atoms): 8 to 9 s each on 8 vCPUs (AMD EPYC).", "searches for lower electronic states, and single points in r²SCAN, PBEsol and RPBE, in our DFT code (100 atoms): 45 s on one H100."]}